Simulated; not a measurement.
{"formula": "RbLi4Zn3F12", "space_group": "Im-3", "property": "magnetic ground state among collinear orders", "method": {"name": "r²SCAN", "program": "dft", "known_error": "On oxides and halides that come out as metals without a U in our tests, it told rightly whether a magnet has a net moment or is an antiferromagnet in 25 of 44, and gave moments to 32 of 38 that have no magnetic order. Its competing phases and elements may have used any of our builds. Put on one zero, their energies agreed within 0.13 meV per atom in nine of ten, but about one magnetic run in fifty ended in another state."}, "notes": ["The moments are spins alone, and a site's is that within a sphere whose radius is about 0.4 of its atom's shortest bond.", "Without a U, r²SCAN can turn an insulating oxide or halide with moments into a metal.", "r²SCAN can give a metal moments that are too large, or that the real one lacks, and can choose the wrong order."], "caution": "Some of these results are doubtful; see the notes after them.", "values": {"magnetic_order": "ferromagnetic", "kind_of_order_is_decided_in_this_method": false, "net_moment_μB_per_formula_unit": 1.0, "magnetisation_T": 0.054, "site_moments_μB": {"Zn": 0.11, "F": 0.06}, "spin_polarisation_at_fermi_level_percent": -100, "whole_band_gap_of_the_insulating_spin_eV": 6.1, "list_of_orders": [{"order": "parallel spins", "energy_meV_per_magnetic_atom": 0}, {"order": "no moments", "energy_meV_per_magnetic_atom": 28}]}, "structure": {"cell": {"a": 7.537}, "sites": [["Rb", "2a", 0, 0, 0], ["Li", "8c", 0.25, 0.25, 0.25], ["Zn", "6b", 0, 0.5, 0.5], ["F", "24g", 0, 0.1816, 0.3229]], "relaxed_in": "r²SCAN", "starting_structure": "a calculated one from the Alexandria database"}, "ground_state": {"method": "r²SCAN", "program": "dft", "energy_above_hull_meV_per_atom": 71}, "notes_on_the_results": {"notes": ["By their coarse meshes of k-points, the list's energies can be several meV off.", "The polarisation is averaged over about 0.1 eV, and is negative since it favours the minority spin.", "The magnetic order is undecided, since a rougher run with opposed spins, which are slight within the atomic spheres, ended near or below parallel spins and wasn't followed up. The values are for the lowest of the other states.", "No state is clearly lower than this one, of those found from five collinear starts. The list's distances and energies, per Zn, are from rougher runs with fewer k-points, on the structure relaxed from parallel spins. With the full k-points, and relaxed only where that promised a gain, the best other state lies 28 meV per Zn higher. One rougher run, whose opposed spins are slight within the atomic spheres, ended 0.5 meV per Zn above parallel spins, and isn't counted among the other states. So parallel spins may lead by less or not at all.", "The ground state's Fermi level lies less than 0.1 eV above a gap of about 0.3 eV, with 2 electrons between them for every 20 atoms, and less than 0.1 eV below a gap of about 5.7 eV, with 1 hole between them for every 20 atoms. A functional without exact exchange, or a high symmetry, can spread out a carrier that the real crystal traps. It is a half-metal, with its gap in the majority spin."]}}